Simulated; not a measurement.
{"fragment": "SiHSiH", "formula": "Si2H2", "face": "Rh(100)", "about": "Part of a network of reactions for the thermal atomic layer deposition of Rh on itself. The slab was cut from the crystal at rev-vdW-DF2's lattice (a = 3.811 Å), and is 7.6 Å thick, with its lowest 60% of atoms held. In rev-vdW-DF2 its surface energy is 14% above that of the lowest face that was tried, (111). In rev-vdW-DF2's tests of this slab with Cl, CO and an adatom, a finer k-mesh than the energies' moved an energy of adsorption by up to 0.01 eV (0.6%), a wider cell (where the site was the same) by 0.007 eV (0.4%), and more held layers by 0.02 eV (1.1%), where the percentages are of those energies' mean size.", "method": "Plane-wave PAW DFT. rev-vdW-DF2 made the structures and vibrations, from starts that learned potentials proposed, and r²SCAN+rVV10, optB88-vdW and RPBE are single points on those structures. optB88-vdW is close kin to rev-vdW-DF2, so their agreement shows little, and RPBE has no dispersion, so it binds large fragments too weakly. A star marks what is adsorbed. Each fragment is alone in its cell on a clean face, where a film that grows is crowded and rough. Energies are electronic, with no zero-point energy unless they say so. The slab is Rh80, with its lowest 48 atoms held, in a cell of 1.16 nm² by 22.5 Å, with a dipole correction. Its k-mesh is 2×2 shifted for structures and 3×3 for energies, which are extrapolated from a Gaussian smearing of 0.2 eV. Each energy had a search for lower electronic states. rev-vdW-DF2's also tested for a magnet, and the other methods have spin only where it found one. Free molecules and solids were relaxed in rev-vdW-DF2 too, in cells and meshes of their own, and each method has one cutoff for them and the slab. Atoms count as bonded within 1.22 times the sum of their covalent radii plus 0.1 Å, and hollows of different stacking aren't told apart. Wavenumbers are with the slab held still, so by the reduced mass the stretch of a bond to one of its atoms is too low, by up to about half where that atom is much the lighter.", "search": "The learned potential PET-MAD relaxed 40 starts, which were made by docking it at random sites. It then tried 16 changes to the lowest. Another learned potential relaxed 96 more starts. DFT relaxed 1 of the proposed structures.", "known_errors": ["Against 9 binding energies of H, O and small molecules on Ru, Rh and Ir, derived from measurements, the mean absolute error was 0.33 eV (29% of the mean size) in rev-vdW-DF2, 0.49 (43%) in r²SCAN+rVV10, 0.33 (29%) in optB88-vdW and 0.29 (25%) in RPBE. In rev-vdW-DF2, all of them were too strong. RPBE's error is mostly that of NH₃ and two alkanes, which it binds too weakly or not at all. In rev-vdW-DF2, 7 differences between them of over 0.2 eV (0.61 on average) were 25% off, and 100% had the right sign. So rev-vdW-DF2 missed our pass mark (0.2 eV and 25%, with differences under 50% off and 85% right in sign). Trends between faces are barely tested. No measured case had a halogen, a precursor or a large ligand, or was on Mo or a compound.", "A random 75 early fragments were searched again, about three times as hard and from another seed. In rev-vdW-DF2 that found a state over 0.1 eV lower (3% of a mean formation energy) in 6 of them, by at most 0.8 eV. The larger ones among them had had about 50 to 65 starts on PET-MAD, where later ones have 112."], "first_starts_that_became_something_else_on_PET-MAD": {"Si2* + 2 H*": 12, "SiHSi* + H*": 7, "2 H* + 2 Si*": 6, "2 SiH*": 1, "others": 1}, "formation_energy_eV": {"reaction": "2 SiH4(g) → SiHSiH* + 3 H2(g)", "rev-vdW-DF2": -5.07, "r²SCAN+rVV10": -5.55, "optB88-vdW": -4.75, "RPBE": -4.19, "range": "1.36 eV, 28% of their mean size (0.80 eV without RPBE)", "signs": "agree"}, "in_rev-vdW-DF2": {"bonded": "Si to 4 Rh (×2)", "bonds_to_the_slab_Å": {"Si1–Rh(s)": [2.37, 2.37, 2.41, 2.41], "Si3–Rh(s)": [2.37, 2.37, 2.41, 2.41]}, "own_bonds_Å": {"Si1–H2": 1.5, "Si1–Si3": 2.88, "Si3–H4": 1.5}, "bader_charge_e": 1.4, "bader_charges_e": {"Si1": 1.31, "H2": -0.61, "Si3": 1.31, "H4": -0.61}, "work_function_eV": {"clean": 5.37, "with_it": 5.3}, "d_band_centre_of_the_bonded_atoms_when_clean_eV": -1.69, "largest_move_of_a_slab_atom_Å": 0.14, "wavenumbers_cm-1": "240 242 245 276 323 323 505 510 540 550 2080 2087", "structure_Å": "Si1 0.00 0.00 1.48; H2 0.00 0.03 2.98; Si3 0.00 -2.88 1.48; H4 0.00 -2.91 2.98; Rh(s) 1.37 1.29 0.03; Rh(s) 1.39 -1.44 0.13; Rh(s) -1.37 1.29 0.03; Rh(s) -1.39 -1.44 0.13; Rh(s) 1.37 -4.16 0.03; Rh(s) -1.37 -4.16 0.03"}, "run_times": ["a search for a fragment's poses with the learned potential PET-MAD (84 atoms): 193 s on 16 vCPUs (AMD EPYC).", "relaxations with a learned potential, and not DFT (84 atoms): 16 s on one shared H100.", "rev-vdW-DF2 relaxation of a slab, 2 runs (80 to 84 atoms): 67 to 176 s each on 16 vCPUs (Intel Xeon).", "rev-vdW-DF2 single point on a slab, with a search for lower electronic states, 3 runs (80 to 84 atoms): 26 to 531 s each on 16 vCPUs (AMD EPYC, Intel Xeon).", "r²SCAN+rVV10 single point on a slab, with a search for lower electronic states, 2 runs (80 to 84 atoms): 152 to 309 s each on 16 vCPUs (AMD EPYC, Intel Xeon).", "optB88-vdW single point on a slab, with a search for lower electronic states, 2 runs (80 to 84 atoms): 90 to 98 s each on 16 vCPUs (Intel Xeon).", "RPBE single point on a slab, with a search for lower electronic states, 2 runs (80 to 84 atoms): 39 to 41 s each on 16 vCPUs (AMD EPYC, Intel Xeon).", "rev-vdW-DF2 force constants of an adsorbate by finite differences in the DFT code (84 atoms): 639 s on 16 vCPUs (AMD EPYC)."]}